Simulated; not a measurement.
{"formula": "CdV2O(PO4)2", "space_group": "Pnma", "property": "orbital make-up of the electronic states", "method": {"name": "r²SCAN+U (U = 1 eV on V), with Löwdin's projections of the states", "program": "our DFT code", "known_error": "In our tests on eleven compounds of Cr to Ni, VASP's U, which acts on other orbitals than our DFT code's, gave the d states 1 to 9 points more of the valence edge, in one made the lowest empty state another band's, and moved the d states' centre up by up to 0.4 eV and the anion's p down by up to 0.6 in the five where those were compared, while another choice of orbitals often changes a share by 10 to 60% of itself."}, "notes": ["Our DFT code projects the states on free atoms' orbitals, made orthogonal by Löwdin's method, and our own script averages over energy, so counts and shares are approximate.", "A shell's centre is the mean energy of the middle 80% of its filled states, over all its element's atoms, and its marks are the means around their 10% and 90% points. Its count includes its share of the bonds, so a formally empty shell has one too.", "What a shell has below the lowest energy that is counted, as in the 2s bands of N, O and F, is left out, so its count can be short.", "In our tests against measurement (in arXiv:1505.05245 and arXiv:2007.11150), r²SCAN put the d states of Zn and Cd 1.6 to 3.2 eV too high.", "Energies are from the valence-band top, and states are counted down to −12 eV, or −17 for Cd 4d. A shell may have gaps between its marks, so its centre is a mean and needn't be a level. Weight in a distant band can pull a mark far out, and the centre too.", "The U lowers the filled states of the shell that it acts on and raises the empty ones, so these figures depend on its size.", "The shares of the highest filled and the lowest empty state are means over any states that are degenerate with them. Those within 0.3 eV can differ, since a flatter band nearby can outweigh that state.", "The rest of the states lies in shells that aren't named, such as most elements' outer s, or in no orbital, as between the atoms. Most metals' empty p shells aren't projected on, so their neighbours' counts and shares take in part of that weight.", "The remaining notes are on the crystal's structure and ground state.", "In our tests on oxides, the gap in r²SCAN with a U missed measured ones by 0.5 eV on average, and was about as often too wide as too narrow.", "r²SCAN+U can choose the wrong magnetic order, or give one to a crystal that really has none."], "caution": "The crystal's structure or ground state is in some doubt; see the notes after the results.", "structure": {"cell": {"a": 14.393, "b": 6.315, "c": 7.25}, "sites": [["Cd", "4c", 0.2217, 0.25, 0.1236], ["V", "4a", 0, 0, 0], ["V", "4c", 0.1223, 0.25, 0.6512], ["P", "4c", 0.3074, 0.25, 0.6093], ["P", "4c", 0.4319, 0.25, 0.1288], ["O", "4c", 0.0005, 0.25, 0.5248], ["O", "4c", 0.0504, 0.25, 0.8733], ["O", "4c", 0.2349, 0.25, 0.4519], ["O", "4c", 0.2473, 0.25, 0.786], ["O", "4c", 0.481, 0.25, 0.3184], ["O", "8d", 0.1315, 0.5486, 0.1035], ["O", "8d", 0.1355, 0.5593, 0.6235]], "relaxed_in": "r²SCAN+U (U = 1 eV on V)", "starting_structure": "a measured one from the Crystallography Open Database"}, "values": {"filled_shells": {"Cd 4d": {"electrons_per_atom": 10.0, "centre_eV": -8.36, "lower_mark_eV": -8.9, "upper_mark_eV": -6.7}, "V 3d": {"electrons_per_atom": 3.1, "centre_eV": -2.32, "lower_mark_eV": -6.6, "upper_mark_eV": -0.2}, "P 3p": {"electrons_per_atom": 1.0, "centre_eV": -7.12, "lower_mark_eV": -8.5, "upper_mark_eV": -4.4}, "O 2p": {"electrons_per_atom": 5.1, "centre_eV": -4.83, "lower_mark_eV": -8.3, "upper_mark_eV": -2.6}}, "shares_within_0.3_eV_of_the_valence_band_top_percent": {"V 3d": 76, "O 2p": 21, "P 3p": 1, "the rest": 2}, "shares_within_0.3_eV_of_the_conduction_band_bottom_percent": {"V 3d": 89, "O 2p": 9, "the rest": 2}, "shares_of_the_highest_filled_state_percent": {"V 3d": 72, "O 2p": 26, "the rest": 2}, "shares_of_the_lowest_empty_state_percent": {"V 3d": 93, "O 2p": 6, "the rest": 1}, "other_spins_edge_below_the_valence_band_top_eV": 2.09, "other_spins_edge_above_the_conduction_band_bottom_eV": 1.21, "top_and_bottom_have_opposite_spins": false}, "ground_state": {"method": "r²SCAN+U", "program": "our DFT code", "energy_above_hull_meV_per_atom": 0, "magnetic_order": "ferromagnetic", "kind_of_order_is_decided_in_this_method": false}, "notes_on_the_results": {"notes": ["The remaining notes are on the crystal's structure and ground state.", "The magnetic order is undecided, since the lowest states are too close to rank with confidence.", "The gap depends on the order: in r²SCAN+U and on the same k-points, another state, with opposed spins and no net moment, has a gap that is 0.17 eV wider.", "The electrons with a U may settle in several states, and this is the lowest that a search found in this cell."]}, "run_times": {"this_property": ["Our DFT code, r²SCAN+U single point with density of states (56 atoms, 48 k-points, 288-point k-mesh for the density of states, spin-polarised): 5.2 min on 16 vCPUs (AMD EPYC)."]}}